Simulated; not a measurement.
{"formula": "Zr2ZnSb", "space_group": "P2_1/m", "property": "Bader charges", "method": {"name": "r²SCAN, with Bader's analysis of the density", "program": "our DFT code", "known_error": "In our tests on over 100 crystals, our DFT code's and VASP's mean charges of an element differed by 0.01 e in the median, and by about 0.3 e at most, in perchlorates, where our DFT code's match a calculation with all the electrons."}, "notes": ["A Bader charge is not an oxidation state: in a salt it's usually smaller, and in an alloy it also counts how the atoms share the space.", "Our own script averages the atoms' charges, and gives any maximum of the density on a bond between two like atoms of a non-metal or metalloid to those atoms.", "Electrons between the atoms, as in an electride, count as an atom's unless the density has a maximum there.", "The values leave out spin–orbit coupling."], "values": {"mean_charges_e": {"Zr": 1.29, "Zn": -1.09, "Sb": -1.5}, "mean_basin_volumes_Å3": {"Zr": 16.9, "Zn": 20.1, "Sb": 28.9}}, "structure": {"cell": {"a": 5.628, "b": 3.976, "c": 7.919, "beta": 110.63}, "sites": [["Zr", "2e", 0.2007, 0.25, 0.4333], ["Zr", "2e", 0.2159, 0.25, 0.9221], ["Zn", "2e", 0.6831, 0.25, 0.2949], ["Sb", "2e", 0.6613, 0.25, 0.7881]], "relaxed_in": "r²SCAN", "starting_structure": "a calculated one from the Alexandria database"}, "ground_state": {"method": "r²SCAN", "program": "our DFT code", "energy_above_hull_meV_per_atom": 85, "magnetic_order": "none"}, "run_times": {"this_property": ["Our DFT code, r²SCAN single point with Bader charges (8 atoms, 560 k-points): 9 s on 16 vCPUs (AMD EPYC)."]}}